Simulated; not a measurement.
{"formula": "SrBiS2F", "space_group": "P4/nmm", "property": "vacancy", "of": {"defect": "S vacancy", "site": ["S", "2c", 0.25, 0.25, 0.3891], "charge": 0}, "method": {"name": "r²SCAN+rVV10 supercell, relaxed in a fixed cell", "program": "dft", "known_error": "In 25 pure metals the vacancy's energy was 0.3 eV from the measured one on average and up to 1.1 eV off, and five vacancies other than O's in compounds with a gap were 0.2 to 1.1 eV too low; no alloy or metallic compound was checked, and of magnetic compounds only two oxides, whose O vacancies were 0.3 and 0.9 eV too high."}, "notes": ["It is in a supercell of 80 atoms that repeats every 11.4 Å.", "In the compound the chemical potential of S is at most its element's, and wherever it is lower, the vacancy costs less by as much.", "Only the neutral defect was calculated, though in a crystal with a gap a charged one may cost less.", "An element's sites are numbered in the order in which the structure lists them.", "The values leave out spin–orbit coupling.", "The remaining notes are on the crystal's structure and ground state.", "The ground state's two gaps alone don't show whether spin–orbit coupling has inverted the bands.", "Without spin–orbit coupling, the gap in r²SCAN+rVV10 of a compound of Pb, Bi or Po can be far wider than the real one, as it is in PbTe and Bi₂Te₃.", "With spin–orbit coupling a gap in r²SCAN+rVV10 is usually too narrow, unless the bands are inverted, so it needn't be nearer the real one than the gap without."], "structure": {"origin_choice": 2, "cell": {"a": 4.03, "c": 13.905}, "sites": [["Sr", "2c", 0.25, 0.25, 0.1031], ["Bi", "2c", 0.25, 0.25, 0.6315], ["S", "2c", 0.25, 0.25, 0.3891], ["S", "2c", 0.25, 0.25, 0.81], ["F", "2a", 0.75, 0.25, 0]], "relaxed_in": "r²SCAN+rVV10", "starting_structure": "a measured one from the Crystallography Open Database"}, "values": {"formation_energy_with_its_atom_put_in_its_element_eV": 1.73, "the_same_with_no_atom_moved_eV": 2.3, "element_as": "orthorhombic S₈ (space group Fddd)", "change_of_net_moment_muB": 0.0}, "ground_state": {"method": "r²SCAN+rVV10", "program": "dft", "energy_above_hull_meV_per_atom": 0, "magnetic_order": "none"}, "notes_on_the_results": {"notes": ["Of the sites that DFT relaxed, the cheapest is S1. The energy with no atom moved is rough, since it adds the gain by relaxing as found on the relaxation's coarser k-points.", "Relaxing moves the nearest atoms: 5 Bi by between 0.36 Å inwards and 0.04 Å outwards. The only distance that shortens by 0.4 Å or more, to under 3.6 Å, is Bi–Bi, from 4.03 to 3.28 Å.", "The crystal's gap in r²SCAN+rVV10 is 1.00 eV, and the vacancy leaves no level deep in it, and no free electrons or holes. Its filled levels lie in the valence band or near it, so any electrons that it frees lie that low, which doesn't rule out a deep donor.", "The vacancy is set against the supercell relaxed without it, which lies 0.03 eV under the undistorted crystal. A learned potential (PET-OMat) gave DFT its first guesses. It also pushed the atoms around this vacancy to look for other minima, and the lowest that it reached in that way led DFT to the form that counts. Such a search can miss a still lower one. Also relaxed: S1 from its first guess, 0.57 eV higher (its largest move is Sr's 0.04 Å and its highest filled level lies about 0.5 eV above the valence band); S2 from a pushed guess, 0.65 eV higher (its largest move is Bi's 0.62 Å, its shortest new contact is Bi–S at 2.64 Å and its highest filled level lies about 0.9 eV above the valence band); S2 from its first guess, 0.81 eV higher (its largest move is Bi's 0.42 Å and its highest filled level lies about 0.8 eV above the valence band)."]}, "run_times": {"this_property": ["The learned potential PET-OMat, relaxations of a supercell with a vacancy (79 atoms, 2 defect positions): 46 s on 16 vCPUs (AMD EPYC).", "r²SCAN+rVV10 relaxation in a fixed cell, 7 runs (4 k-points): from 22 s (79 atoms, 5 steps) to 43 s (80 atoms, 7 steps) on 16 vCPUs (AMD EPYC), summing to 3.9 min.", "r²SCAN+rVV10 single point, 14 runs: from 16 s (79 atoms, 4 k-points) to 53 s (79 atoms, 4 k-points, spin-polarised) on 16 vCPUs (AMD EPYC), summing to 7.9 min.", "r²SCAN+rVV10 single point (10 atoms, 64 k-points): 8 s on 4 vCPUs (AMD EPYC).", "r²SCAN+rVV10 single point, 2 runs (79 atoms, 4 k-points, spin-polarised): 2.0 to 3.0 min each on 4 vCPUs (Intel Xeon).", "Together these used 3.7 vCPU-hours.", "Its runs, timed or not, include those on the perfect crystal, but not any shared ones behind its element's energy."]}}